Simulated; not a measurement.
{"formula": "MoMn5", "space_group": "F-43m", "property": "electric field gradients and quadrupole couplings", "method": {"name": "r²SCAN", "program": "dft", "known_error": "In our tests on 74 crystals, none a known magnet or with a U, 83 quadrupole couplings lay typically 10% from the measured ones, but small ones can be far off, and in four salts with nearly degenerate d orbitals Fe's Mössbauer splittings were mostly 1.6 to 3 times too large."}, "notes": ["The gradients are for atoms at rest. Vzz is the tensor's principal value of largest size. A coupling is the size of eQVzz/h, for the isotope's tabulated quadrupole moment Q (Stone, IAEA, INDC(NDS)-0833, 2021). A site's number counts its element's sites in the structure's order.", "The gradients are those of the magnetic state, whose order, uneven filling of the orbitals or slight distortion can give a site a gradient or an asymmetry that the structure's symmetry forbids. Where it makes a site's atoms differ, the largest is given. An NQR line leaves out the hyperfine field of that order, which would split it.", "The remaining notes are on the crystal's structure and ground state.", "r²SCAN can give a metal moments that are too large, or that the real one lacks, and can choose the wrong order.", "r²SCAN's large moments on Mn made several metals' volumes over 5% too large in our tests."], "caution": "Some of these results are doubtful; see the notes after them.", "structure": {"cell": {"a": 6.781}, "sites": [["Mo", "4a", 0, 0, 0], ["Mn", "4c", 0.25, 0.25, 0.25], ["Mn", "16e", 0.6232, 0.6232, 0.6232]], "relaxed_in": "r²SCAN", "starting_structure": "a calculated one from the Alexandria database"}, "values": {"sites": {"Mo": {"Vzz_1e21_V_per_m2": -3.22, "asymmetry": 0.0, "isotope": "95Mo", "quadrupole_coupling_size_MHz": 1.72, "highest_NQR_line_MHz": 0.515}, "Mn1": {"Vzz_1e21_V_per_m2": 0.08, "asymmetry": 0.0, "Vzz_axis": "along ⟨100⟩", "isotope": "55Mn", "quadrupole_coupling_size_MHz": 0.65, "highest_NQR_line_MHz": 0.195}, "Mn2": {"Vzz_1e21_V_per_m2": -2.35, "asymmetry": 0.54, "Vzz_axis": "towards a neighbouring Mn", "isotope": "55Mn", "quadrupole_coupling_size_MHz": 18.7, "highest_NQR_line_MHz": 5.34}}}, "ground_state": {"method": "r²SCAN", "program": "dft", "energy_above_hull_meV_per_atom": 145, "magnetic_order": "antiferromagnetic"}, "notes_on_the_results": {"notes": ["By Löwdin's projections, Mn1's d orbitals hold 5.56 electrons, and dxy + dx²−y² − (dxz + dyz)/2 − dz² is +0.04, with z along the axis of Vzz; Mn2's d orbitals hold 5.87 electrons, and dxy + dx²−y² − (dxz + dyz)/2 − dz² is −0.11, with z along the axis of Vzz. These counts move charge from anions to cations, so they compare only between sites with like neighbours, and to about 0.03 electron. A positive imbalance makes Vzz more positive, but uneven p orbitals, which aren't counted, often outweigh it.", "The structure's symmetry would allow no gradient at Mn1, but the magnetic order, or a distortion too slight to be shown, breaks that symmetry.", "At Mo, a coarser mesh of k-points may change the gradient by up to a quarter, or by 0.04 × 10²¹ V/m² where it is small.", "The remaining notes are on the crystal's structure and ground state.", "In its magnetic order, a distortion strains the crystal by up to 1.2% and shifts atoms by up to 0.04 Å, which is averaged out in the structure that is given."]}, "run_times": {"this_property": ["r²SCAN single point with electric field gradients, 2 runs (12 atoms, spin-polarised): 46 s (576 k-points) and 69 s (1,210 k-points) on 16 vCPUs (AMD EPYC).", "r²SCAN single point (12 atoms, 576 k-points, spin-polarised): 62 s on 16 vCPUs (AMD EPYC).", "Together these used 47 vCPU-minutes."]}}